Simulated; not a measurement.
{"formula": "FeNi2CuN", "space_group": "P4/mmm", "property": "electric field gradients and quadrupole couplings", "method": {"name": "r²SCAN", "program": "our DFT code", "known_error": "In our tests on 74 crystals, none a known magnet or with a U, 83 quadrupole couplings lay typically 10% from the measured ones, but small ones can be far off, and in four salts with nearly degenerate d orbitals Fe's Mössbauer splittings were mostly 1.6 to 3 times too large."}, "notes": ["The gradients are for atoms at rest. Vzz is the tensor's principal value of largest size. A coupling is the size of eQVzz/h, for the isotope's tabulated quadrupole moment Q (Stone, IAEA, INDC(NDS)-0833, 2021).", "The gradient at Ni is less sure than the known error says. In our repeats of gradients over 0.3 × 10²¹ V/m² that passed our other checks, our DFT code's and VASP's sizes differed by over a quarter at 17 of 48 sites of Ni and 12 of 44 of Ir, against 4% of all others.", "The gradients are those of the magnetic state, whose order, uneven filling of the orbitals or slight distortion can give a site a gradient or an asymmetry that the structure's symmetry forbids. Where it makes a site's atoms differ, the largest is given. An NQR line leaves out the hyperfine field of that order, which would split it.", "The remaining notes are on the crystal's structure and ground state.", "r²SCAN can give a metal moments that are too large, or that the real one lacks, and can choose the wrong order."], "caution": "Some of these results are doubtful; see the notes after them.", "values": {"sites": {"Fe": {"Vzz_1e21_V_per_m2": -1.76, "asymmetry": 0.0}, "Ni": {"Vzz_1e21_V_per_m2": -4.13, "asymmetry": 0.56, "isotope": "61Ni", "quadrupole_coupling_size_MHz": 16.2, "highest_NQR_line_MHz": 8.5}, "Cu": {"Vzz_1e21_V_per_m2": -0.66, "asymmetry": 0.0, "Vzz_axis": "along c", "isotope": "63Cu", "quadrupole_coupling_size_MHz": 3.51, "highest_NQR_line_MHz": 1.76}, "N": {"Vzz_1e21_V_per_m2": -0.81, "asymmetry": 0.0, "isotope": "14N", "quadrupole_coupling_size_MHz": 0.398, "highest_NQR_line_MHz": 0.299}}}, "structure": {"cell": {"a": 3.726, "c": 3.762}, "sites": [["Fe", "1a", 0, 0, 0], ["Ni", "2e", 0, 0.5, 0.5], ["Cu", "1c", 0.5, 0.5, 0], ["N", "1b", 0, 0, 0.5]], "relaxed_in": "r²SCAN", "starting_structure": "a calculated one from the Alexandria database"}, "ground_state": {"method": "r²SCAN", "program": "our DFT code", "energy_above_hull_meV_per_atom": 55, "magnetic_order": "antiferromagnetic", "kind_of_order_is_decided_in_this_method": false}, "notes_on_the_results": {"notes": ["By Löwdin's projections, Cu's d orbitals hold 9.79 electrons, and dxy + dx²−y² − (dxz + dyz)/2 − dz² is −0.02, with z along the axis of Vzz. These counts move charge from anions to cations, so they compare only between sites with like neighbours, and to about 0.03 electron. A positive imbalance makes Vzz more positive, but uneven p orbitals, which aren't counted, often outweigh it.", "At Fe, Ni and N, a coarser mesh of k-points may change the gradient by up to a quarter, or by 0.04 × 10²¹ V/m² where it is small.", "The remaining notes are on the crystal's structure and ground state.", "The magnetic order is undecided, since the lowest states are too close to rank with confidence."]}, "run_times": {"this_property": ["Our DFT code, r²SCAN single point with electric field gradients, 2 runs (10 atoms, spin-polarised): 19 s (1,764 k-points) and 38 s (3,630 k-points) on 16 vCPUs (AMD EPYC).", "Our DFT code, r²SCAN single point (10 atoms, 980 k-points, spin-polarised): 24 s on 16 vCPUs (AMD EPYC).", "Together these used 22 vCPU-minutes."]}}